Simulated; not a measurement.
{"formula": "ScTaO4", "space_group": "Pnc2", "property": "Seebeck coefficient against doping and temperature", "of": {"carriers": "electrons"}, "method": {"name": "Boltzmann equation at a constant relaxation time, on r²SCAN's bands with spin–orbit coupling", "program": "The DFT code and BoltzTraP2 26.3.1", "known_error": "In our only tests with gaps over 1 eV in r²SCAN, on three oxides and TiCoSb, whose gaps reach 2.2 eV, it fell short of all 14 measured coefficients, typically by a third."}, "notes": ["BoltzTraP2 interpolated the bands from 170 k-points that symmetry leaves distinct, and misses further points near the edges by about 1 meV.", "Each mass is that of one parabolic band with as many electrons and the same conductivity or Seebeck coefficient.", "The values without an axis are for grains of all orientations side by side.", "While one sign of carrier conducts, the coefficient depends on how the relaxation time changes with energy, and not on its length. The second set of values has scattering in proportion to the density of states, which in doped crystals missed measurements by more, nearly always falling short, and sometimes had the wrong sign.", "Doping only moves the Fermi level in the static crystal's bands, which is crude at 10²¹ per cm³. Phonon drag and polarons are left out, and whether the crystal can be so doped or so heated isn't calculated.", "The remaining notes are on the crystal's structure and ground state.", "In a wide-gap oxide of Ti, V, Nb, Ta, Mo or W, the gap in r²SCAN is typically 0 to 15% below the measured edge of absorption, by our tests."], "structure": {"cell": {"a": 5.141, "b": 4.781, "c": 5.686}, "sites": [["Sc", "2a", 0, 0, 0], ["Ta", "2b", 0.5, 0, 0.354], ["O", "4c", 0.1862, 0.212, 0.2857], ["O", "4c", 0.342, 0.738, 0.5638]], "relaxed_in": "r²SCAN", "starting_structure": "a calculated one from the Alexandria database"}, "values": {"net_doping_per_cm3": [1e+18, 1e+19, 1e+20, 1e+21], "seebeck_coefficient_microvolt_per_K": {"300 K": [-579, -381, -194, -79], "600 K": [-690, -492, -299, -139], "900 K": [-756, -558, -362, -182]}, "seebeck_coefficient_with_scattering_by_density_of_states_microvolt_per_K": {"300 K": [-526, -328, -140, -11], "600 K": [-609, -411, -217, -54], "900 K": [-669, -471, -275, -96]}, "seebeck_coefficient_by_axis_microvolt_per_K": {"a": {"300 K": [-573, -376, -185, -68], "600 K": [-678, -480, -287, -135], "900 K": [-751, -553, -358, -183]}, "b": {"300 K": [-592, -394, -205, -93], "600 K": [-713, -515, -322, -161], "900 K": [-782, -584, -387, -204]}, "c": {"300 K": [-576, -378, -191, -75], "600 K": [-684, -486, -293, -130], "900 K": [-746, -548, -352, -170]}}, "conductivity_over_relaxation_time_1e18_per_ohm_m_s": {"300 K": [0.017, 0.17, 1.7, 14], "600 K": [0.015, 0.15, 1.4, 12], "900 K": [0.012, 0.12, 1.2, 10]}, "conductivity_over_relaxation_time_by_axis_1e18_per_ohm_m_s": {"a": {"300 K": [0.0073, 0.073, 0.71, 4.9], "600 K": [0.0058, 0.058, 0.56, 4.4], "900 K": [0.0045, 0.045, 0.44, 3.8]}, "b": {"300 K": [0.011, 0.11, 1.1, 11], "600 K": [0.011, 0.11, 1.1, 10], "900 K": [0.0096, 0.096, 0.95, 9.0]}, "c": {"300 K": [0.033, 0.33, 3.2, 26], "600 K": [0.027, 0.27, 2.7, 22], "900 K": [0.021, 0.21, 2.1, 18]}}, "fermi_level_above_the_conduction_band_bottom_eV": {"300 K": [-0.11, -0.05, 0.02, 0.15], "600 K": [-0.28, -0.16, -0.04, 0.12], "900 K": [-0.49, -0.31, -0.13, 0.08]}, "conductivity_mass_in_electron_masses": {"300 K": [1.7, 1.7, 1.7, 2.0], "600 K": [1.9, 1.9, 2.0, 2.3], "900 K": [2.4, 2.4, 2.4, 2.8]}, "seebeck_mass_in_electron_masses": {"300 K": [1.9, 1.9, 2.0, 2.7], "600 K": [2.3, 2.3, 2.3, 2.7], "900 K": [2.6, 2.6, 2.6, 2.7]}, "highest_power_factor_over_relaxation_time_1e10_W_per_m_K2_s": {"300 K": 8.5, "600 K": 24, "900 K": 34}, "doping_at_that_power_factor_per_cm3": {"300 K": 1e+21, "600 K": 1e+21, "900 K": 1e+21}, "seebeck_coefficient_at_that_power_factor_microvolt_per_K": {"300 K": -79, "600 K": -139, "900 K": -182}, "with_a_coefficient_of_at_least_100_microvolt_per_K": {"highest_power_factor_over_relaxation_time_1e10_W_per_m_K2_s": {"300 K": 7.5}, "doping_at_that_power_factor_per_cm3": {"300 K": 5e+20}, "seebeck_coefficient_at_that_power_factor_microvolt_per_K": {"300 K": -101}}, "gap_of_these_bands_eV": 4.13}, "ground_state": {"method": "r²SCAN", "program": "dft", "energy_above_hull_meV_per_atom": 17, "magnetic_order": "none"}, "notes_on_the_results": {"notes": ["The bands have a gap of 4.13 eV, against a gap of 4.15 eV without spin–orbit coupling.", "Within 0.3 eV of their bottom, the conduction bands have minima at Γ (one valley), at a point near k = (0.26, 0.5, 0.5) (2 valleys, in one spin–orbit branch, 0.13 eV higher) and at a point near k = (0.29, 0.5, 0.5) (2 valleys, in one spin–orbit branch, 0.22 eV higher). Here k is in the reciprocal axes of the conventional cell. Valleys with a barrier of under 15 meV between them count as one. Where the coupling parts the spins, a valley that is named for a point may lie beside it.", "The highest power factor is sought among the dopings of 10¹⁷ to 10²¹ per cm³ that give the coefficient the carriers' own sign, and leave the Fermi level within 0.5 eV of the gap. At 300, 600 and 900 K it is still rising at one of those limits. At 300 K its coefficient is under 100 μV/K in size, so the carriers' own conduction of heat would leave a poor thermoelectric.", "The remaining notes are on the crystal's structure and ground state.", "The crystal lies 17 meV per atom above another structure of this formula, one from the Materials Project in space group P2/c."]}, "run_times": {"this_property": ["r²SCAN+SOC single point with band energies, 3 runs (12 atoms, 72 k-points): from 11 s (bands at 6 k-points) to 25 s (bands at 129 k-points) on 16 vCPUs (AMD EPYC), summing to 54 s.", "BoltzTraP2, band interpolation and Boltzmann transport (12 atoms, 26 bands, 170 irreducible k-points): 11 s on 4 vCPUs (AMD EPYC).", "BoltzTraP2, band interpolation and search for valleys (12 atoms, 26 bands, 170 irreducible k-points): 4 s on 4 vCPUs (AMD EPYC).", "Together these used 15 vCPU-minutes."]}}